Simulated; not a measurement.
{"formula": "NaH", "space_group": "Fm-3m", "property": "Seebeck coefficient against doping and temperature", "of": {"carriers": "holes"}, "method": {"name": "Boltzmann equation at a constant relaxation time, on r²SCAN's bands with spin–orbit coupling", "program": "The DFT code and BoltzTraP2 26.3.1", "known_error": "In our only tests with gaps over 1 eV in r²SCAN, on three oxides and TiCoSb, whose gaps reach 2.2 eV, it fell short of all 14 measured coefficients, typically by a third."}, "notes": ["BoltzTraP2 interpolated the bands from 297 k-points that symmetry leaves distinct, and misses further points near the edges by about 1 meV.", "Each mass is that of one parabolic band with as many holes and the same conductivity or Seebeck coefficient.", "While one sign of carrier conducts, the coefficient depends on how the relaxation time changes with energy, and not on its length. The second set of values has scattering in proportion to the density of states, which in doped crystals missed measurements by more, nearly always falling short, and sometimes had the wrong sign.", "Doping only moves the Fermi level in the static crystal's bands, which is crude at 10²¹ per cm³. Phonon drag and polarons are left out, and whether the crystal can be so doped or so heated isn't calculated.", "The remaining notes are on the crystal's structure and ground state.", "The gap in r²SCAN is typically 20 to 30% too narrow, by our tests."], "caution": "Some of these results are doubtful; see the notes after them.", "values": {"net_doping_per_cm3": [1e+18, 1e+19, 1e+20, 1e+21], "seebeck_coefficient_microvolt_per_K": {"300 K": [750, 552, 356, 177], "600 K": [839, 641, 443, 248], "900 K": [876, 678, 479, 282]}, "seebeck_coefficient_with_scattering_by_density_of_states_microvolt_per_K": {"300 K": [679, 481, 287, 122], "600 K": [801, 603, 406, 223], "900 K": [863, 665, 467, 275]}, "conductivity_over_relaxation_time_1e18_per_ohm_m_s": {"300 K": [0.018, 0.18, 1.8, 18], "600 K": [0.017, 0.17, 1.7, 17], "900 K": [0.017, 0.17, 1.7, 17]}, "fermi_level_below_the_valence_band_top_eV": {"300 K": [-0.16, -0.1, -0.03, 0.04], "600 K": [-0.37, -0.25, -0.13, 0.0], "900 K": [-0.61, -0.43, -0.25, -0.06]}, "conductivity_mass_in_electron_masses": {"300 K": [1.6, 1.6, 1.6, 1.6], "600 K": [1.6, 1.6, 1.6, 1.6], "900 K": [1.7, 1.7, 1.7, 1.7]}, "seebeck_mass_in_electron_masses": {"300 K": [7.3, 7.3, 7.4, 7.8], "600 K": [7.3, 7.3, 7.3, 7.2], "900 K": [6.4, 6.5, 6.4, 6.3]}, "highest_power_factor_over_relaxation_time_1e10_W_per_m_K2_s": {"300 K": 55, "600 K": 110, "900 K": 130}, "doping_at_that_power_factor_per_cm3": {"300 K": 1e+21, "600 K": 1e+21, "900 K": 1e+21}, "seebeck_coefficient_at_that_power_factor_microvolt_per_K": {"300 K": 177, "600 K": 248, "900 K": 282}, "gap_of_these_bands_eV": 4.4}, "structure": {"cell": {"a": 4.796}, "sites": [["Na", "4a", 0, 0, 0], ["H", "4b", 0.5, 0.5, 0.5]], "relaxed_in": "r²SCAN", "starting_structure": "a measured one from the Crystallography Open Database"}, "ground_state": {"method": "r²SCAN", "program": "dft", "energy_above_hull_meV_per_atom": 0, "magnetic_order": "none"}, "notes_on_the_results": {"notes": ["The bands have a gap of 4.40 eV, against a gap of 4.40 eV without spin–orbit coupling.", "Within 0.3 eV of their top, the valence bands have maxima at W (6 valleys). Valleys with a barrier of under 15 meV between them count as one.", "The highest power factor is sought among the dopings of 10¹⁷ to 10²¹ per cm³ that give the coefficient the carriers' own sign, and leave the Fermi level within 0.5 eV of the gap. At 300, 600 and 900 K it is still rising at one of those limits.", "The remaining notes are on the crystal's structure and ground state.", "Its volume ends 5% smaller than in the measured structure from which it began, which is beyond the usual error."]}, "run_times": {"this_property": ["r²SCAN+SOC single point with band energies, 3 runs (2 atoms, 7×7×7 k-mesh): from 5 s (bands at 56 k-points) to 6 s (bands at 165 k-points) on 4 vCPUs (AMD EPYC), summing to 16 s.", "BoltzTraP2, band interpolation and Boltzmann transport (2 atoms, 2 bands, 297 irreducible k-points): 8 s on 4 vCPUs (AMD EPYC).", "BoltzTraP2, band interpolation and search for valleys (2 atoms, 2 bands, 297 irreducible k-points): 7 s on 4 vCPUs (AMD EPYC).", "Together these used 2.1 vCPU-minutes."]}}